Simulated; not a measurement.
{"fragment": "Co(tmeda)Cl2", "formula": "CoC6H16N2Cl2", "abbreviations": {"tmeda": "tetramethylethylenediamine, C6H16N2"}, "face": "CoSi(100)", "about": "Part of a network of reactions for the thermal atomic layer deposition of CoSi on itself. The slab was cut from the crystal at rev-vdW-DF2's lattice (a = 4.419 Å), and is 7.5 Å thick, with its lowest 50% of atoms held and Co and Si outermost. In rev-vdW-DF2 it had the lowest surface energy, by only 1 to 3%, of 29 endings of 6 low-index faces that aren't polar, each in its smallest cell, at chemical potentials midway between those of the film's equilibria with its two neighbouring solids. In rev-vdW-DF2's tests of this slab with Cl, CO and an adatom, a finer k-mesh than the energies' moved an energy of adsorption by up to 0.008 eV (0.5%), a wider cell (where the site was the same) by 0.005 eV (0.3%), and more held layers by 0.01 eV (0.7%), where the percentages are of those energies' mean size. The clean slab has no moment in rev-vdW-DF2, but r²SCAN+rVV10 has a magnetic state that is 20 meV an atom lower, which isn't used.", "method": "Plane-wave PAW DFT. rev-vdW-DF2 made the structures and vibrations, from starts that learned potentials proposed, and r²SCAN+rVV10, optB88-vdW and RPBE are single points on those structures. optB88-vdW is close kin to rev-vdW-DF2, so their agreement shows little, and RPBE has no dispersion, so it binds large fragments too weakly. A star marks what is adsorbed. Each fragment is alone in its cell on a clean face, where a film that grows is crowded and rough. Energies are electronic, with no zero-point energy unless they say so. The slab is Co64Si64, with its lowest 64 atoms held, in a cell of 1.56 nm² by 27.5 Å, with a dipole correction. Its k-mesh is 2×2 shifted for structures and 2×2 shifted for energies, which are extrapolated from a Gaussian smearing of 0.2 eV. Each energy had a search for lower electronic states. rev-vdW-DF2's also tested for a magnet, and the other methods have spin only where it found one. Free molecules and solids were relaxed in rev-vdW-DF2 too, in cells and meshes of their own, and each method has one cutoff for them and the slab. Atoms count as bonded within 1.22 times the sum of their covalent radii plus 0.1 Å, and hollows of different stacking aren't told apart. Wavenumbers are with the slab held still, so by the reduced mass the stretch of a bond to one of its atoms is too low, by up to about half where that atom is much the lighter.", "search": "The learned potential PET-MAD relaxed 64 starts, which were made by bringing the free molecule down onto the face, and as that could put its centre on the slab, 48 more that were docked. It then tried 32 changes to the lowest. Another learned potential relaxed 96 more starts. DFT relaxed 4 of the proposed structures.", "known_errors": ["Against 9 binding energies of H, O and small molecules on Ru, Rh and Ir, derived from measurements, the mean absolute error was 0.33 eV (29% of the mean size) in rev-vdW-DF2, 0.49 (43%) in r²SCAN+rVV10, 0.33 (29%) in optB88-vdW and 0.29 (25%) in RPBE. In rev-vdW-DF2, all of them were too strong. RPBE's error is mostly that of NH₃ and two alkanes, which it binds too weakly or not at all. In rev-vdW-DF2, 7 differences between them of over 0.2 eV (0.61 on average) were 25% off, and 100% had the right sign. So rev-vdW-DF2 missed our pass mark (0.2 eV and 25%, with differences under 50% off and 85% right in sign). Trends between faces are barely tested. No measured case had a halogen, a precursor or a large ligand, or was on Mo or a compound.", "In all 26 whole reactions that were checked against tabulated enthalpies (of metal halides, carbonyls and RuO₄), all four methods put the way from the gaseous precursor to the film too far uphill, by a mean 1.6 to 1.9 eV a molecule (47% to 57% of the mean size). Their spread doesn't show this error, and how it's shared among the steps is unknown.", "A random 75 early fragments were searched again, about three times as hard and from another seed. In rev-vdW-DF2 that found a state over 0.1 eV lower (3% of a mean formation energy) in 6 of them, by at most 0.8 eV. The larger ones among them had had about 50 to 65 starts on PET-MAD, where later ones have 112."], "adsorption_energy_eV": {"reaction": "Co(tmeda)Cl2(g) → Co(tmeda)Cl2*", "unpaired_electrons_in_the_gas": 3, "rev-vdW-DF2": -3.72, "r²SCAN+rVV10": -3.18, "optB88-vdW": -3.66, "RPBE": -1.14, "range": "2.58 eV, 88% of their mean size (0.54 eV without RPBE)", "signs": "agree"}, "formation_energy_eV": {"reaction": "Co(solid) + 6 CH4(g) + 2 NH3(g) + 2 HCl(g) → Co(tmeda)Cl2* + 8 H2(g)", "rev-vdW-DF2": 1.43, "r²SCAN+rVV10": 1.82, "optB88-vdW": 1.17, "RPBE": 5.52, "range": "4.35 eV, 175% of their mean size (0.65 eV without RPBE)", "signs": "agree"}, "desorption": {"about": "Whole, by detailed balance with an ideal gas, assuming that every collision sticks with no barrier, on 15 sites a nm². It may react sooner. The adsorbate's atoms vibrate harmonically on a rigid slab, with imaginary modes and those under 50 cm⁻¹ raised to that, which understates the entropy of what is loosely bound.", "°C": [200, 300, 400], "rev-vdW-DF2_zero_point_change_on_adsorbing_eV": 0.06, "free_energy_of_adsorption_at_10_Pa_eV": {"rev-vdW-DF2": [-2.01, -1.67, -1.33], "r²SCAN+rVV10": [-1.48, -1.13, -0.79], "optB88-vdW": [-1.95, -1.61, -1.27], "RPBE": [0.56, 0.9, 1.25]}, "log10_rate_constant_per_s": {"rev-vdW-DF2": [-17.7, -11.0, -6.3], "r²SCAN+rVV10": [-12.0, -6.3, -2.3], "optB88-vdW": [-17.1, -10.5, -5.9], "RPBE": [9.7, 11.6, 13.0], "range": [27.4, 22.6, 19.3], "range_without_RPBE": [5.7, 4.7, 4.0]}}, "in_rev-vdW-DF2": {"bonded": "Co to 2 Co and 2 Si; N to 1 Co; Cl to 1 Co (×2)", "bonds_to_the_slab_Å": {"Co1–Si(s)": [2.19, 2.28], "Co1–Co(s)": [2.59, 2.7], "N6–Co(s)": [2.21], "Cl26–Co(s)": [2.25], "Cl27–Co(s)": [2.23]}, "own_bonds_Å": {"C2–N6": 1.48, "N6–C7": 1.48, "N6–C11": 1.49, "C11–C14": 1.52, "Co1–N17": 2.27, "C14–N17": 1.48, "N17–C18": 1.48, "N17–C22": 1.49, "Co1–Cl26": 2.44, "Co1–Cl27": 2.28}, "bader_charge_e": -0.73, "bader_charges_e": {"Co1": 0.19, "C2": 0.28, "N6": -0.92, "C7": 0.29, "C11": 0.28, "C14": 0.29, "N17": -0.92, "C18": 0.28, "C22": 0.29, "Cl26": -0.56, "Cl27": -0.52}, "work_function_eV": {"clean": 4.79, "with_it": 4.05}, "d_band_centre_of_the_bonded_atoms_when_clean_eV": -1.12, "moment_of_the_cell_μB": 0.0, "largest_move_of_a_slab_atom_Å": 0.21, "wavenumbers_cm-1": "63 78 87 90 123 129 141 147 164 178 187 202 211 232 236 252 256 273 285 292 308 322 335 355 369 441 455 478 503 544 804 818 860 969 978 993 1002 1048 1067 1080 1093 1120 1129 1168 1169 1217 1224 1267 1295 1327 1371 1381 1391 1404 1410 1414 1423 1424 1432 1436 1443 1446 1447 1453 1461 2863 2868 2879 2892 2895 2900 2922 2943 2992 2994 2994 3026 3034 3037 3038 3066", "poses_and_their_eV_above_it_on_the_structures_mesh": [["Co to 2 Co and 2 Si; N to 1 Co; Cl to 1 Co (×2)", 0.0], ["Co to 1 Co and 1 Si; Cl to 1 Co (×2)", 1.17], ["Co to 1 Si; Cl to 1 Co (×2)", 1.56]], "structure_Å": "Co1 0.00 0.00 1.31; C2 0.40 5.06 2.61; H3 0.49 5.22 3.70; H4 0.32 6.03 2.11; H5 1.30 4.54 2.24; N6 -0.79 4.24 2.31; C7 -1.96 4.95 2.89; H8 -1.82 5.08 3.98; H9 -2.88 4.39 2.71; H10 -2.05 5.94 2.42; C11 -0.60 2.96 3.06; H12 -0.40 3.22 4.12; H13 0.31 2.49 2.66; C14 -1.78 2.02 2.96; H15 -2.31 2.18 2.01; H16 -2.50 2.21 3.78; N17 -1.39 0.59 3.01; C18 -2.65 -0.18 3.04; H19 -3.22 0.06 3.96; H20 -2.44 -1.25 3.00; H21 -3.27 0.11 2.17; C22 -0.68 0.32 4.28; H23 -1.31 0.61 5.14; H24 -0.46 -0.76 4.34; H25 0.27 0.87 4.32; Cl26 -0.23 -2.25 2.21; Cl27 1.98 0.57 2.30; Co(s) -1.60 0.09 -0.86; Si(s) 0.56 -0.88 -0.72; Si(s) -0.05 1.81 0.07; Co(s) 2.21 0.57 0.08; Co(s) -0.99 3.89 0.13; Co(s) -0.94 -2.46 0.08"}, "notes_on_the_results": {"doubts": ["It has a moment, but r²SCAN+rVV10 would make the whole slab a magnet. So that method ran without spin, and its energy includes rev-vdW-DF2's change with spin, of -0.00 eV."]}, "run_times": ["a search for a fragment's poses with the learned potential PET-MAD (155 atoms): 836 s on 16 vCPUs (AMD EPYC).", "relaxations with a learned potential, and not DFT (155 atoms): 19 s on one shared H100.", "rev-vdW-DF2 relaxation of a slab, 5 runs (128 to 155 atoms): 64 to 2,818 s each on 16 vCPUs (AMD EPYC, Intel Xeon).", "rev-vdW-DF2 single point on a slab, with a search for lower electronic states, 4 runs (128 to 155 atoms): 39 to 2,497 s each on 16 vCPUs (AMD EPYC).", "r²SCAN+rVV10 single point on a slab, with a search for lower electronic states, 2 runs (128 to 155 atoms): 226 to 354 s each on 16 vCPUs (AMD EPYC).", "optB88-vdW single point on a slab, with a search for lower electronic states, 2 runs (128 to 155 atoms): 64 to 1,187 s each on 16 vCPUs (AMD EPYC).", "RPBE single point on a slab, with a search for lower electronic states, 2 runs (128 to 155 atoms): 42 to 1,010 s each on 16 vCPUs (AMD EPYC).", "rev-vdW-DF2 force constants of an adsorbate by finite differences in the DFT code, 5 runs (155 atoms): 1,810 to 2,931 s each on 16 vCPUs (AMD EPYC)."]}